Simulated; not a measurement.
{"formula": "FeSn2F11", "space_group": "Ibam", "property": "magnetocrystalline anisotropy and orbital moments", "method": {"name": "r²SCAN with spin–orbit coupling, in the projected form, by second variation", "program": "dft", "known_error": "On insulators with first-row d³ or high-spin d⁵ ions in our tests, it missed the measured anisotropy by up to 0.35 meV per magnetic atom. On eight of those in the DFT code, second variation missed by up to 0.13 meV, which was half of that crystal's measured value, and gave the wrong sign for one with a tiny anisotropy. r²SCAN has no unique form for spins that can tilt. On 60 random magnets with small cells, in the DFT code but with older PAW data and coarser k-meshes, the spin–orbit part in its multicollinear form, which we trust less, differed from the projected form's by a median of 21%, and had the other sign for 6. In the projected form, second variation came within 10% of self-consistent runs for 56 of the 58 of those that had both."}, "notes": ["The anisotropy is for 0 K, and includes the dipolar energy. We haven't tested the orbital moments against measurements.", "An element's sites are numbered as they come in the structure.", "The remaining notes are on the crystal's structure and ground state.", "In our tests on five chlorides and bromides, the gap in r²SCAN with a U was up to 1.5 eV too narrow. We have tested no fluoride, whose gap may be several eV too narrow.", "r²SCAN+U can choose the wrong magnetic order, or give one to a crystal that really has none."], "caution": "Some of these results are doubtful; see the notes after them.", "structure": {"cell": {"a": 7.634, "b": 9.463, "c": 10.013}, "sites": [["Fe", "4a", 0, 0, 0.25], ["Sn", "8j", 0.1278, 0.3105, 0], ["F", "4d", 0.5, 0, 0], ["F", "8j", 0.136, 0.7133, 0], ["F", "16k", 0.0819, 0.143, 0.1303], ["F", "16k", 0.2366, 0.4026, 0.1539]], "relaxed_in": "r²SCAN+U (U = 2.5 eV on Fe)", "starting_structure": "a calculated one from the Alexandria database"}, "values": {"anisotropy_constant_MJ_per_m3": 0.0021, "anisotropy_energy_meV_per_magnetic_atom": 0.0024, "easy_axis": "b", "hard_axis": "a", "direction_is_clear_of_the_known_error": false, "orbital_moments_μB": {"spins along b": {"Fe": 0.011}, "spins along c": {"Fe": 0.011}}}, "ground_state": {"method": "r²SCAN+U", "program": "dft", "energy_above_hull_meV_per_atom": 99, "magnetic_order": "antiferromagnetic"}, "notes_on_the_results": {"notes": ["In the calculated order, spins are opposed in all of the Fe–Fe pairs at 5.01 Å and in all at 6.08 Å. The real crystal's pattern can be another.", "Spin–orbit coupling is added to the collinear state by second variation. In r²SCAN the spin moments within atomic spheres are Fe ±4.02, F3 ±0.10 μB. This calculation leaves out the U, so its moments and gap differ from the ground state's. Without spin–orbit coupling, and on a rough k-mesh, the gap is about 2.7 eV.", "The easiest direction comes out as b. Spins along c cost 0.0024 meV per magnetic atom more, and along a, the hardest, 0.0030. The barrier between the first two is K = 0.0021 MJ/m³, to within about 0.0006 from the k-points and their smearing. K is less than semilocal functionals usually miss by in an insulator, so which direction is easier isn't settled.", "In meV per magnetic atom, the energy along c less that along b is made of −0.0161 from spin–orbit coupling in second variation and +0.0184 from the dipolar fields between the atoms (without a sample's shape). Half the change in each element's spin–orbit energy is Fe −0.0036, Sn +0.0011, F −0.0125. That splits what two elements cause together equally between them, and would add up to the first part if second order were exact.", "Orbital moments are means over a site's atoms, projected on orthogonalised (Löwdin) atomic orbitals, in second variation, and positive where parallel to the atom's spin.", "The dipolar part is summed over the spin density of the run without spin–orbit coupling. It leaves out each atom's field on itself, taking an atom to be all the points that lie nearest to it. With touching spheres as the atoms, it would be +0.0112 meV per magnetic atom, in place of +0.0184.", "In its projected form, r²SCAN sees the spin density only along the direction that is being tested, so a tilt of the spins away from that direction has no exchange field.", "The finest k-mesh has 216 points, with a smearing of 0.05 eV. The directions are compared by their free energies at that smearing. The PAW data and the cutoff, of 627 eV, are the defaults of the DFT code."]}, "run_times": {"this_property": ["r²SCAN single point (28 atoms, 3×3×3 k-mesh, spin-polarised): 86 s on 4 vCPUs (Intel Xeon).", "NumPy and SciPy, dipolar sum over the spin density: 63 s on 4 vCPUs (Intel Xeon).", "r²SCAN single point with force-theorem magnetic anisotropy, continued from the converged state (28 atoms, 3×3×3 k-mesh, 6×6×6 k-mesh for the non-self-consistent bands, spin-polarised): 8.9 min on 4 vCPUs (Intel Xeon).", "Together these used 46 vCPU-minutes."]}}